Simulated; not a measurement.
{"formula": "Ti5MoSn2", "space_group": "I4/mmm", "property": "Mössbauer parameters", "of": {"nucleus": "119Sn"}, "method": {"name": "r²SCAN", "program": "dft", "known_error": "In our tests its isomer shifts missed 27 measured ones by 0.12 mm/s on average, and its splittings were typically a quarter off, and too large for tin(II)."}, "notes": ["The parameters are for atoms at rest. Velocities are for the γ ray of 23.87 keV. The splitting has the sign of eQVzz, for the excited level's tabulated quadrupole moment Q of −132 mb (Stone, IAEA, INDC(NDS)-0833, 2021).", "The hyperfine field rests on the calculated magnetic order, leaves out its orbital and dipolar parts, and isn't given as a value. At Sb in Pd₂MnSb it was 15% too large (Phys. Rev. C 13, OSTI 7362589).", "The isomer shift is against CaSnO₃ or SnO₂, from the density at the nucleus by a straight line that is fitted to the measured shifts of 27 sites. How well it ranks similar crystals hasn't been tested.", "Spin–orbit coupling is left out, which can move the gradients at and beside Sn. In our tests it moved some heavy elements' by next to nothing, and Bi's in Bi₂Se₃ by over half.", "The gradients are those of the magnetic state, whose order, uneven filling of the orbitals or slight distortion can give a site a gradient or an asymmetry that the structure's symmetry forbids.", "The remaining notes are on the crystal's structure and ground state.", "r²SCAN can give a metal moments that are too large, or that the real one lacks, and can choose the wrong order."], "structure": {"cell": {"a": 4.81, "c": 12.168}, "sites": [["Ti", "2a", 0, 0, 0], ["Ti", "8g", 0, 0.5, 0.1154], ["Mo", "2b", 0, 0, 0.5], ["Sn", "4e", 0, 0, 0.2504]], "relaxed_in": "r²SCAN", "starting_structure": "a calculated one from the Alexandria database"}, "values": {"sites": {"Sn": {"isomer_shift_mm_per_s": 1.67, "quadrupole_splitting_mm_per_s": 0.77, "Vzz_1e21_V_per_m2": -9.27, "asymmetry": 0.05, "Vzz_axis": "along c (along its bonds to Mo and Ti)", "contact_hyperfine_field_T": null}}}, "ground_state": {"method": "r²SCAN", "program": "dft", "energy_above_hull_meV_per_atom": 68, "magnetic_order": "antiferromagnetic"}, "notes_on_the_results": {"notes": ["At Sn the calculation gives a contact hyperfine field of size 4.2 T.", "By Löwdin's projections, Sn's valence shell holds 1.38 s and 3.21 p electrons, of which the p orbital along the axis of Vzz holds 1.15 electrons, and the two across it 1.03 each on average. These counts move charge from anions to cations, so they compare only between sites with like neighbours, and to about 0.03 electron. In our tests an imbalance of under 0.2 electron followed the gradient poorly. In a few test crystals an s electron was worth about +3.6 mm/s of shift, and a p electron −0.4."]}, "run_times": {"this_property": ["r²SCAN single point with electric field gradients, 2 runs (16 atoms, spin-polarised): 79 s (672 k-points) and 91 s (300 k-points) on 16 vCPUs.", "r²SCAN single point (16 atoms, 300 k-points, spin-polarised): 2.8 min on 16 vCPUs (Intel Xeon).", "Together these used 91 vCPU-minutes."]}}